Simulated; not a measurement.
{"property": "capture of carriers at a defect's level", "host": "4H-SiC", "formula": "SiC", "space_group": "P6_3mc", "defect": "Ti on a site of Si next to an interstitial N", "symbol": "Ti_Si–N_i", "level": "(+2/+1)", "lies_on": "the quasi-cubic site of Si", "method": "Every value is calculated by DFT, and not measured, in our plane-wave PAW DFT code. Each is under its method's name: the screened hybrid HSE06; DD-r²SCAN, which is r²SCAN with a share of 1/ε∞ = 0.151 of unscreened exact exchange; the middle-range hybrid HISS; or plain r²SCAN, whose gap is too narrow. The cell has 160 sites, on r²SCAN's lattice, with a shifted 2×2×2 k-mesh and smooth cutoffs centred on 480 eV (HSE06 and HISS) and 510 eV (DD-r²SCAN and r²SCAN). Each charge's start came from a search of many sites, shapes and spins in r²SCAN and HSE06, on an earlier build. HSE06 relaxed those starts. To find two states that a downhill path joins, one charge's structure is then given the other charge and relaxed. Each method relaxed both states at those spins, and followed each along the line through the minima, with closed shells kept unpolarised. Lower electronic states were searched for at both minima's structures, and not at the other points. The points take a looser SCF tolerance than the default, which moved a test's energy by under 0.2 meV. Where the carrier leaves its orbital on the defect, the difference of the two curves is extended as a straight line. Levels have Kumagai and Oba's correction (Phys. Rev. B 89, 195205), and count from that method's own band edges. The ions beyond the cell are added, as a second vibration that a point charge displaces, to the relaxation energies, Huang–Rhys factors, light, barriers and cross-sections. Cross-sections follow Alkauskas, Yan and Van de Walle (Phys. Rev. B 90, 075202), on each method's anharmonic curves. All take HSE06's electron–phonon coupling with the bands within 26 meV of the edge, uncorrected for the cell's charge, and a point charge's Sommerfeld factor at HSE06's harmonic mean mass. That analysis is by our own code. There is no spin–orbit coupling, dispersion term, vibrational entropy or narrowing of the gap by vibrations.", "lab_check": {"result": "This kind missed most of the marks that were set before it was compared with measurements. Only its levels passed. The figures are HSE06's, mostly for Si, Ge and GaN, and no gate oxide or silicon nitride was checked.", "levels": "Passed in HSE06 and DD-r²SCAN, and missed in the other two. 55 of 57 were found, and missed by 0.13 eV on average (10% of the gap), and by up to 0.67. DD-r²SCAN's missed by 0.13, HISS's by 0.18 and r²SCAN's by 0.28. Differences within a host missed by 0.14 eV, which is 90% of their mean size, though those over 0.2 eV had the right sign in 93% of pairs. The only three in oxides (Ga₂O₃ and ZnO) were all about 0.4 eV too shallow (34 to 71% of their depth). HSE06's gaps of GaN and AlN are 8% too narrow, and the other hybrids' 5 to 16% too wide. Oxides' gaps may be further off.", "relaxation_energies": "Missed. 20 were too large by 0.17 eV on average (53% of the measured mean), as an offset and not a factor, and the other hybrids' were larger still. In GaN about 0.07 eV of that comes from how the measured ones are defined. Changes within a host were good to 28%, and those over 0.1 eV had the right sign in 96% of pairs. Ten phonon energies were 37% too low, largely as they leave out the ions beyond the cell.", "light": "Missed. All 16 energies were too low, by 0.45 eV on average (17%; DD-r²SCAN's missed by 12% and HISS's by 11%) and by up to 1.3 in ZnO, though changes over 0.2 eV within a host all had the right sign. Ten widths in GaN were within 11% on average, but their order was unreliable.", "cross_sections": "Missed badly. 30 of 44 got a value. The 16 that release under three times their relaxation energy were off by a median factor of 10, and by up to 10⁵. The other 14 were off by a median factor of about 6,000, and by up to 10¹⁰ or more, nearly all too low, as were all 7 at attractive centres.", "barriers": "Missed. The cross-sections' own had a value for only 11, which missed by 0.02 eV on average, or as much as their size. Of the 16 classical barriers on the curves, 8 were under 0.1 eV, and the rest were 0.12 to 2.3 eV. So a high barrier or a small cross-section here doesn't show that the real capture is slow."}, "known_error": "A random sample, of 69 levels of 25 defects, was repeated in HSE06 in a cell about twice as large, at one k-point. In gaps over 2 eV the levels moved by 0.3% of the gap on average, the relaxation energies by 1.5% of their mean and the barriers by 5% of theirs. In narrower gaps those were 1.3%, 7% and 27%, the last mostly in a few cases. Cross-sections typically moved under twofold, but at worst by over 10⁵ (in Ge). By the later, fuller set of those repeats, about one in nine distances between the minima, and one in seven Huang–Rhys factors, moved by 10% or more. Searching 26 crossings in all coordinates changed their barriers by about 20% of their mean, and lowered 5 by over 0.1 eV. In a small cell, VASP's HSE06 repeated 172 sums of the two relaxation energies to 0.3% of their mean in the wider gaps, and to 0.5% in the narrower. In one more it ended in another electronic state, and was 55% higher. A barrier that rests on an extended curve is rough. Searching 61 defects again, with three times the random moves, found a lower state at 7 of their 183 stable charges (4%).", "definitions": "Q is the mass-weighted distance along the straight line from the higher charge's minimum (x = 0) to the lower's (x = 1). A charge's relaxation energy is its energy at the other's structure above its own minimum. Its phonon energy is from the cell's curvature along Q about that minimum, and its Huang–Rhys factor counts the phonons in its relaxation. A barrier on the curves is the least classical energy at which the two states meet, with the carrier at its band's edge. Tunnelling or a crossing off the line can make a real activation energy far lower, and a repulsive centre's field adds to it. Marcus's is (released − λ)²/4λ, for the mean relaxation energy λ, where the two are within twofold. A capture is inverted if it releases more than the final charge's relaxation energy. Light's energies are vertical ones, between the level and that band's edge. They're given where they lie in the gap and both charges keep the carrier on the defect, and don't show that it glows. A width is at half height, for a Gaussian. It takes one vibration along the line for all those in the cell, and so is narrower than they would give wherever soft and stiff ones both take part. A cross-section is for direct capture by many phonons alone, into one final structure, and is the coefficient over √(3kT/m), with the density-of-states mass. It leaves out capture through excited or hydrogen-like states, other vibrations, Auger capture and light, so a real one can be far larger. The carrier is taken to be in its band, though many oxides trap holes by themselves. A host's atom between the sites, with an empty site beside it, has sometimes just swung aside by about 1 Å, with its bonds whole. A small v is a vacancy.", "notes_with_values_in_HSE06_unless_they_name_another_method": ["Some of these results are doubtful; see the notes after them."], "band_gap_eV": {"HSE06": 3.14, "DD-r²SCAN": 3.5, "HISS": 3.68, "r²SCAN": 2.61}, "level_above_valence_band_eV": {"HSE06": 0.55, "DD-r²SCAN": 0.69, "HISS": 0.75, "r²SCAN": 0.22}, "distance_between_the_minima_u½Å": {"HSE06": 2.36, "DD-r²SCAN": 2.35, "HISS": 2.41, "r²SCAN": 2.21}, "longest_move_of_an_atom_Å": {"HSE06": 0.31, "DD-r²SCAN": 0.31, "HISS": 0.32, "r²SCAN": 0.29}, "part_of_each_relaxation_energy_from_ions_beyond_the_cell_eV": 0.09, "states": [{"charge": 2, "net_spin_μB": 1, "structure_in_HSE06": "One N lies 0.81 Å from a 4-fold site of C, with 1 C at 1.25 Å, 1 Si at 1.84 Å and 1 Ti at 2.15 Å. One Ti lies 0.71 Å from a 4-fold site of Si, with 5 C at 1.96 to 2.79 Å, 1 N at 2.15 Å and 2 Si at 2.64 Å. Those two atoms are 2.15 Å apart. Of the host's other atoms, these have drawn apart: Si–C from 1.89 to 2.54 Å.", "relaxation_energy_eV": {"HSE06": 0.72, "DD-r²SCAN": 0.72, "HISS": 0.83, "r²SCAN": 0.57}, "phonon_energy_meV": {"HSE06": 33, "DD-r²SCAN": 33, "HISS": 34, "r²SCAN": 31}, "Huang_Rhys_factor": {"HSE06": 20.0, "DD-r²SCAN": 20.0, "HISS": 22.0, "r²SCAN": 16.0}}, {"charge": 1, "net_spin_μB": 0, "structure_in_HSE06": "One N lies 0.75 Å from a 4-fold site of C, with 1 C at 1.30 Å, 1 Si at 1.79 Å and 1 Ti at 1.87 Å. One Ti lies 0.41 Å from a 4-fold site of Si, with 1 N at 1.87 Å and 5 C at 1.98 to 2.67 Å. Those two atoms are 1.87 Å apart. Of the host's other atoms, these have drawn apart: Si–C from 1.89 to 2.53 Å.", "relaxation_energy_eV": {"HSE06": 0.75, "DD-r²SCAN": 0.76, "HISS": 0.83, "r²SCAN": 0.66}, "phonon_energy_meV": {"HSE06": 39, "DD-r²SCAN": 39, "HISS": 40, "r²SCAN": 37}, "Huang_Rhys_factor": {"HSE06": 18.0, "DD-r²SCAN": 18.0, "HISS": 19.0, "r²SCAN": 16.0}}], "electron_capture": {"reaction": "Ti_Si–N_i(+2) + e⁻ → Ti_Si–N_i(+1)", "centre": "attractive", "energy_released_eV": {"HSE06": 2.59, "DD-r²SCAN": 2.81, "HISS": 2.93, "r²SCAN": 2.39}, "barrier_on_the_curves_eV": {"HSE06": "over 2.5", "DD-r²SCAN": "over 2.5", "HISS": "over 2.5", "r²SCAN": "not found, as too few points count"}, "Marcus's_barrier_eV": {"HSE06": 1.18, "DD-r²SCAN": 1.45, "HISS": 1.33, "r²SCAN": 1.27}, "emitted_light_eV": {"HSE06": 1.84, "DD-r²SCAN": 2.05, "HISS": 2.1, "r²SCAN": 1.72}, "its_width_at_0_K_eV": {"HSE06": 0.37, "DD-r²SCAN": 0.38, "HISS": 0.39, "r²SCAN": 0.37}, "doubts_on_the_cross_section": "In HSE06 the capture releases over three times its relaxation energy, where one vibration gives far too little, and other routes usually take over. An attractive centre often captures much faster through its hydrogen-like states.", "direct_multiphonon_cross_section_at_300_K_cm²": {"HSE06": "under 1e-24", "DD-r²SCAN": "under 1e-24", "HISS": "under 1e-24"}, "in_HSE06": {"coupling_eV_per_u½Å": 0.036, "coupling_taken_at": "Ti_Si–N_i(+1)", "Sommerfeld_factor_at_300_K": 19.0}}, "hole_capture": {"reaction": "Ti_Si–N_i(+1) + h⁺ → Ti_Si–N_i(+2)", "centre": "repulsive", "energy_released_eV": {"HSE06": 0.55, "DD-r²SCAN": 0.69, "HISS": 0.75, "r²SCAN": 0.22}, "barrier_on_the_curves_eV": {"HSE06": 0.01, "DD-r²SCAN": 0.0, "HISS": 0.0, "r²SCAN": 0.07}, "Marcus's_barrier_eV": {"HSE06": 0.01, "DD-r²SCAN": 0.0, "HISS": 0.0, "r²SCAN": 0.06}, "absorbed_light_that_frees_the_carrier_eV": {"HSE06": 1.3, "DD-r²SCAN": 1.46, "HISS": 1.58, "r²SCAN": 0.88}, "doubts_on_the_cross_section": "The coupling along the line is very weak, as it is where symmetry forbids it, so other vibrations, or a band just past the edge, may carry the capture.", "direct_multiphonon_cross_section_at_300_K_cm²": {"HSE06": 3.2e-19, "DD-r²SCAN": 5.1e-19, "HISS": 4.5e-19, "r²SCAN": 3.5e-20}, "its_range_among_the_hybrids_in_decades": 0.2, "in_HSE06": {"coupling_eV_per_u½Å": 0.0031, "coupling_taken_at": "Ti_Si–N_i(+2)", "Sommerfeld_factor_at_300_K": 0.0028, "coefficient_at_300_K_cm³_per_s": 2.9e-12, "cross_section_cm²": {"150 K": 6e-20, "450 K": 6.4e-19}, "its_activation_energy_near_300_K_eV": 0.05}}, "agreement_between_methods": {"the_level_lies": {"in the gap's lower half": "HSE06, DD-r²SCAN, HISS and r²SCAN"}, "the_lower_barrier_on_the_curves_is": {"the hole's": "HSE06, DD-r²SCAN and HISS"}, "the_electron's_capture_is": {"inverted": "HSE06, DD-r²SCAN, HISS and r²SCAN"}, "the_hole's_capture_is": {"not inverted": "HSE06, DD-r²SCAN, HISS and r²SCAN"}, "range_of_λ_among_the_hybrids_as_percent_of_its_mean": 13}, "atoms_in_HSE06": {"orbital_that_takes_the_carrier": "By Löwdin's projections at x = 0.5 and one k-point, which can make like atoms differ, it has 42% on N1 (mostly p), 11% on C1 (mostly p) and 7% on Ti1 (mostly d), and 5% on the half of the atoms that is furthest from the defect.", "bonds_and_near_distances_that_change_most_Å_from_+2_to_+1": ["C5–Ti1 2.287 → 2.666", "N1–Ti1 2.152 → 1.874", "Si3–Ti1 2.643 → 2.834", "Si2–Ti1 2.642 → 2.833", "C1–Ti1 2.788 → 2.630", "Si6–C5 2.008 → 1.948"], "columns": "atom | place at x = 0, in Å from the defect's middle | move to x = 1, in Å | moments at x = 0 and 1, in μB | Bader charges likewise", "nearest_atoms": ["Ti1 | -0.25 -0.14 -1.04 | 0.04 0.02 0.30 | 0.01 0.00 | 1.87 1.89", "N1 | 0.25 0.14 1.04 | -0.04 -0.02 0.04 | 0.45 0.00 | -1.54 -1.71", "C1 | -0.67 -0.39 1.71 | -0.04 -0.03 0.12 | 0.13 0.00 | -0.30 -0.59", "Si1 | 1.50 0.87 2.17 | -0.04 -0.02 -0.03 | 0.02 0.00 | 2.90 2.92", "C2 | 1.43 -1.16 -1.02 | 0.01 0.00 -0.05 | 0.03 0.00 | -2.56 -2.63", "C3 | -0.29 1.82 -1.02 | 0.01 0.01 -0.05 | 0.03 0.00 | -2.56 -2.63", "C4 | -1.96 -1.13 -0.94 | 0.02 0.01 0.00 | 0.00 0.00 | -2.56 -2.62", "C5 | -0.29 -0.17 -3.32 | 0.01 0.00 -0.07 | 0.00 0.00 | -2.74 -2.81", "Si2 | -0.29 1.74 -2.89 | 0.01 -0.04 -0.01 | 0.01 0.00 | 2.84 2.87", "Si3 | 1.36 -1.12 -2.90 | -0.03 0.03 -0.01 | 0.01 0.00 | 2.84 2.87", "Si4 | -2.06 0.78 2.26 | 0.00 -0.02 0.02 | 0.06 0.00 | 2.86 2.87", "Si5 | -0.36 -2.18 2.26 | -0.01 0.01 0.02 | 0.06 0.00 | 2.86 2.87", "Si6 | -0.30 -0.17 -5.33 | 0.00 0.00 -0.01 | 0.00 0.00 | 2.82 2.84"]}, "curves_in_HSE06": {"columns": "x | Q in u½Å | the cell's energy in eV above its own minimum, of Ti_Si–N_i(+2) | of Ti_Si–N_i(+1). Brackets mark a point that the curve leaves out, as one charge's electrons are changing their state there or before it, and a dash one that wasn't obtained.", "points": ["-1.43 | -3.38 | 2.660 | 4.348", "-1.14 | -2.69 | 1.455 | 2.997", "-0.82 | -1.94 | 0.656 | 2.020", "-0.47 | -1.10 | 0.183 | 1.298", "0.00 | 0.00 | 0.000 | 0.661", "0.25 | 0.59 | 0.041 | 0.405", "0.50 | 1.18 | 0.158 | 0.199", "0.75 | 1.77 | 0.349 | 0.056", "1.00 | 2.36 | 0.627 | 0.000", "1.41 | 3.33 | (1.317) | 0.201", "1.69 | 3.98 | (1.765) | 0.641", "1.97 | 4.64 | – | 1.440", "2.23 | 5.28 | – | 2.642"]}, "host_crystal": {"primitive_cell_Å": ["3.0779 0.0000 0.0000", "-1.5390 2.6655 0.0000", "0.0000 0.0000 10.0772"], "supercell_matrix": [[0, 4, 0], [2, -1, -1], [-5, -2, 0]], "nearest_image_Å": 12.3, "means_over_directions_in_r²SCAN": {"optical_permittivity": 6.64, "static_permittivity": 10.0, "mean_longitudinal_optical_phonon_meV": 121}, "masses_of_one_band_and_valley_in_HSE06": {"electron": {"density_of_states": 0.35, "harmonic_mean": 0.34}, "hole": {"density_of_states": 1.6, "harmonic_mean": 0.68}}}, "notes_on_the_results": {"notes_with_values_in_HSE06_unless_they_name_another_method": ["This Ti_Si–N_i(+1) lies 0.15 eV above the lowest that was found at that charge, which lies on the hexagonal site of Si. The level between the two charges' lowest states, which needs a change of site, is at 0.39 eV from the valence band's edge.", "At the other charge's structure Ti_Si–N_i(+1) has a lower electronic state than the one whose values are given: by 0.10 eV in r²SCAN (net spin 2 μB).", "In HSE06 the bound on the electron's barrier holds only on this straight line. Two parabolas with the mean relaxation energy would cross at under half that height, so a bent path may be far lower."]}, "run_times": ["HSE06 relaxation and search for lower electronic states in our DFT code, 4 runs (161 atoms): 31 to 48 s each on one H100.", "HSE06 in our DFT code: both charges' relaxations, the points of both curves, and the searches for lower electronic states (161 atoms): 359 s on one H100.", "HSE06 relaxation of the perfect supercell, and band edges in the primitive cell, in our DFT code (160 atoms): 14 s on one H200.", "HSE06 electron–phonon couplings with the band edges in our DFT code (161 atoms): 149 s on one H100.", "DD-r²SCAN in our DFT code: both charges' relaxations, the points of both curves, and the searches for lower electronic states (161 atoms): 438 s on one H100.", "DD-r²SCAN relaxation of the perfect supercell, and band edges in the primitive cell, in our DFT code (160 atoms): 15 s on one H200.", "HISS in our DFT code: both charges' relaxations, the points of both curves, and the searches for lower electronic states (161 atoms): 346 s on one H100.", "HISS relaxation of the perfect supercell, and band edges in the primitive cell, in our DFT code (160 atoms): 38 s on one H200.", "r²SCAN in our DFT code: both charges' relaxations, the points of both curves, and the searches for lower electronic states (161 atoms): 1,451 s on 32 vCPUs (AMD EPYC 9755).", "r²SCAN relaxation of the perfect supercell, and band edges in the primitive cell, in our DFT code (160 atoms): 17 s on 32 vCPUs (AMD EPYC)."]}